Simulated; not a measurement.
{"formula": "BaMgPtGe2", "space_group": "I-4m2", "property": "plasma frequency and Fermi velocity", "method": {"name": "r²SCAN", "program": "The DFT code and BoltzTraP2 26.3.1", "known_error": "In our tests on 28 metals, its plasma frequencies missed the measured ones by 13% in the median and were mostly too high, most of all in the magnets Fe and FeSn, at 1.7 and 2.6 times the measured."}, "notes": ["BoltzTraP2 interpolated the bands from 180 irreducible k-points. The sums over the Fermi surface are at 300 K, without spin–orbit coupling. The plasma frequency is Drude's, unscreened. All electrons are taken to have one mean free path λ, which isn't calculated. Correlations that make electrons heavier are left out."], "values": {"plasma_frequency_eV": 4.15, "rms_fermi_velocity_1e5_m_per_s": 6.41, "resistivity_times_mean_free_path_1e-16_ohm_m2": 19.0, "lowest_plasma_frequency_eV": 3.8, "highest_plasma_frequency_eV": 4.31, "resistivity_times_mean_free_path_along_best_axis_1e-16_ohm_m2": 17.2, "resistivity_times_mean_free_path_along_worst_axis_1e-16_ohm_m2": 23.6}, "structure": {"cell": {"a": 4.437, "c": 11.26}, "sites": [["Ba", "2a", 0, 0, 0], ["Mg", "2c", 0, 0.5, 0.25], ["Pt", "2d", 0, 0.5, 0.75], ["Ge", "4e", 0, 0, 0.3776]], "relaxed_in": "r²SCAN", "starting_structure": "a calculated one from the Alexandria database"}, "ground_state": {"method": "r²SCAN", "program": "dft", "energy_above_hull_meV_per_atom": 87, "magnetic_order": "none"}, "notes_on_the_results": {"notes": ["The plasma frequency is 4.31 eV in the ab plane and 3.80 along c, with a root mean square of 4.15. On their own k-mesh, these sums have 0.36 states per eV and atom at the Fermi level.", "The resistivity times λ is 17.2 × 10⁻¹⁶ Ω m² in the ab plane and 23.6 along c, with a harmonic mean of 19.0."]}, "run_times": {"this_property": ["r²SCAN single point with band energies, 3 runs (5 atoms, 400 k-points): from 24 s (bands at 87 k-points) to 49 s (bands at 320 k-points) on 4 vCPUs (Intel Xeon), summing to 1.8 min.", "BoltzTraP2, band interpolation and Boltzmann transport, 2 runs (5 atoms, 3 bands): 8 s (87 irreducible k-points) and 8 s (180 irreducible k-points) on 4 vCPUs (Intel Xeon).", "Together these used 8.3 vCPU-minutes."]}}